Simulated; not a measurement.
{"formula": "CuMnCl6", "space_group": "C2/m", "property": "magnetic ground state among collinear orders", "method": {"name": "r²SCAN+U+rVV10 (U = 1.7 eV on Mn)", "program": "dft", "known_error": "On oxides and halides with a U in our tests, it told rightly whether a magnet has a net moment or is an antiferromagnet in 158 of 184, missed measured ordered moments by 0.3 μB on average, and gave an order to 10 of 11 that really have none. Its competing phases and elements may have used any of our builds. Put on one zero, their energies agreed within 0.13 meV per atom in nine of ten, but about one magnetic run in fifty ended in another state."}, "notes": ["The moments are spins alone, and a site's is that within a sphere whose radius is about 0.4 of its atom's shortest bond.", "A label such as Cl1 counts that element's sites, in the structure's order.", "r²SCAN binds monovalent Cu in halides too weakly against divalent Cu and the metal, by 0.3 to 0.5 eV for each Cu atom in our tests against measurement. So it makes the real CuCl, CuBr and CuI unstable, and halides with less Cu too stable."], "caution": "Some of these results are doubtful; see the notes after them.", "values": {"magnetic_order": "ferrimagnetic", "kind_of_order_is_decided_in_this_method": false, "net_moment_μB_per_formula_unit": 2.0, "magnetisation_T": 0.13, "site_moments_μB": {"Cu": -0.57, "Mn": 3.16, "Cl1": -0.05, "Cl2": -0.15}, "list_of_orders": [{"order": "the ground state's order (spins opposed in all of the Cu–Mn pairs at 2.96 Å and none of the Cu–Cu pairs at 6.00 Å)", "energy_meV_per_magnetic_atom": -13.3}, {"order": "spins opposed in all of the Cu–Mn pairs at 2.96 Å and all of the Cu–Cu pairs at 6.00 Å", "energy_meV_per_magnetic_atom": -12.7}, {"order": "spins opposed in all of the Cu–Mn pairs at 2.96 Å and half of the Cu–Cu pairs at 6.00 Å", "energy_meV_per_magnetic_atom": -12.7}, {"order": "parallel spins", "energy_meV_per_magnetic_atom": 0}]}, "structure": {"cell": {"a": 6.117, "b": 10.325, "c": 5.925, "beta": 98.59}, "sites": [["Cu", "2a", 0, 0, 0], ["Mn", "2c", 0, 0, 0.5], ["Cl", "4i", 0.3254, 0, 0.7411], ["Cl", "8j", 0.1307, 0.1524, 0.2695]], "relaxed_in": "r²SCAN+U+rVV10 (U = 1.7 eV on Mn)", "starting_structure": "a calculated one from the Alexandria database"}, "ground_state": {"method": "r²SCAN+U+rVV10", "program": "dft", "energy_above_hull_meV_per_atom": 68}, "notes_on_the_results": {"notes": ["By their coarse meshes of k-points, the list's energies can be several meV off.", "The magnetic order is undecided, since the lowest states are too close to rank with confidence. One of them has opposed spins and no net moment, and the values are for another. Spins are opposed in all of the Cu–Mn pairs at 2.96 Å.", "This is the lowest state found from 13 collinear starts. The list's distances and energies, per Cu or Mn atom, are from rougher runs with fewer k-points, on the structure relaxed from parallel spins. With the two compared states relaxed and with the full k-points, this state lies 13.5 meV per Cu or Mn atom below parallel spins. The list leaves out further states, from −10.2 up.", "The electrons with a U may settle in several states, and this is the lowest that a search found in this cell.", "The crystal has moments on Cu, which has no U, and in our tests on such compounds the gap in r²SCAN+U+rVV10 was typically a third of HSE06's."]}}